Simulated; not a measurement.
{"formula": "MgZn7Se8", "space_group": "F-43m", "property": "point defect", "of": {"defect": "Se vacancy", "site": ["Se", "16e", 0.6251, 0.6251, 0.6251]}, "method": {"name": "r²SCAN supercell at one k-point, searched from several starting structures in PBEsol, corrected for its size, and set against HSE06's band edges, with the energies of the states that are stable or nearly so from a larger supercell of 128 atoms", "program": "VASP 6.6.1, with our DFT code for the band edges and the permittivity, and pydefect 0.10.1 for the correction", "known_error": "Seven anion vacancies' levels were 0.6 eV from measured ones on average; formation energies were 0.5 eV off for Schottky and Frenkel pairs, nearly all in halides, and a like calculation of neutral oxygen vacancies was 0.8 eV off; those tests had no larger supercell."}, "notes": ["An element's sites are numbered in the order in which the structure lists them. HSE06 often makes so wide a gap too narrow, by a few tenths of an eV or, in the widest, by over 2 eV, so levels may lie further from one edge or both than is given, and one just inside the true gap may be missed. The edges' error also passes into the formation energies of charged states, and of those with a shallow or localised carrier.", "The remaining notes are on the crystal's structure and ground state.", "The gap in r²SCAN is typically 20 to 30% too narrow, by our tests."], "caution": "Some of these results are doubtful; see the notes after them.", "values": {"host_band_gap_eV": 2.49, "stable_charges": [2, 0], "further_charges_may_be_stable": true, "transition_levels": [{"charges": "+2/0", "above_valence_band_eV": 1.54, "below_conduction_band_eV": 0.95}], "formation_energy_with_fermi_level_at_valence_band_top_eV": {"+2": -0.76, "+1": 1.21, "0": 2.33}, "formation_energy_with_fermi_level_in_mid_gap_eV": 1.74, "growth_for_these_energies": {"favours_the_defect": "most", "chemical_potentials_from_elements_at_0_K_eV": {"Se": -1.7}, "in_equilibrium_with": ["the phases into which the crystal would decompose, in its place", "elemental Zn", "solid MgSe from the Materials Project"]}, "opposite_growth": {"chemical_potentials_from_elements_at_0_K_eV": {"Se": -0.03}, "in_equilibrium_with": ["the phases into which the crystal would decompose, in its place", "solid ZnSe from the Materials Project", "solid MgSe₂ from the Materials Project"], "adds_to_formation_energy_eV": 1.67}, "capture_of_a_carrier": {"charge_before": 1, "captures": "electron", "zero_phonon_line_eV": 1.37, "relaxation_energy_eV": 1.19, "mean_phonon_energy_meV": 9, "huang_rhys_factor": 126.5, "classical_barrier_to_nonradiative_capture_eV": 0.01, "emission_peak_if_radiative_eV": null, "emission_width_at_300_K_eV": null}}, "structure": {"cell": {"a": 11.402}, "sites": [["Mg", "4a", 0, 0, 0], ["Zn", "4b", 0.5, 0.5, 0.5], ["Zn", "24g", 0, 0.25, 0.25], ["Se", "16e", 0.128, 0.128, 0.128], ["Se", "16e", 0.6251, 0.6251, 0.6251]], "relaxed_in": "r²SCAN", "starting_structure": "an ordered model of a disordered alloy, made by putting other elements into a structure from the Materials Project or the Crystallography Open Database and relaxing it with the learned potential PET-OMat"}, "ground_state": {"method": "r²SCAN", "program": "our DFT code", "energy_above_hull_meV_per_atom": 9, "magnetic_order": "none"}, "notes_on_the_results": {"notes": ["Charges from +2 to 0 were calculated, in a supercell of 64 atoms whose images lie 11.4 Å apart. There, at one mean-value k-point, away from Γ, VASP relaxed 14 defect structures with PBEsol, and then, with r²SCAN, the best at each charge that the defect held. A relaxation stops, often at its first step in the second functional, once it is predicted to gain under 4 meV more in the first or 8 meV in the second, and that gain is counted. One that runs out of steps may have up to 50 meV left. The size correction (after Kumagai and Oba) uses a static permittivity of 9.1. Each of two sites of Se had its own search through the charges. The numbers here are for the site Se2, on which the defect costs least in r²SCAN, to within 0.1 eV, in mid-gap.", "Aligned by the mean electrostatic potential, HSE06's valence-band top lies 0.33 eV below r²SCAN's, and its conduction-band bottom 0.20 eV above r²SCAN's, whose gap is 1.95 eV with the supercell's settings. Unless it is said below, a deep level stays put while those edges move, so its depth changes by that edge's shift.", "With r²SCAN, VASP also relaxed the states that are stable or nearly so in a larger supercell, of 128 atoms whose images lie 16.1 Å apart, and corrected them likewise. That changed their energies by +0.05 eV at +2, +0.04 eV at +1 and +0.05 eV at 0. The results include those changes, while the structures, the relaxation that follows a capture and any other state's energy are the first cell's. Counting from the valence-band top, the first cell alone gave (+2/0) at 1.54 eV.", "The level (+2/0) takes more than one electron at once (negative U), and there the charge +1 lies 0.42 eV higher.", "At a charge of +2, its 4 nearest Zn (at first 2.47 Å away) move about 0.65 Å outwards. At a charge of 0, its 4 nearest Zn (at first 2.47 Å away) move by up to 0.5 Å outwards and 0.6 Å inwards.", "These energies put the crystal 9 meV per atom above its competing phases of other formulas, which is within the functional's error, so it is taken as level with them, which narrows the chemical potentials' range or fixes them.", "At a charge of +1 the defect can capture an electron from the conduction-band bottom, which frees 1.37 eV. The atoms then move, by 10.4 amu^½ Å in mass-weighted distance, and give 1.19 eV to phonons, so the emission peaks at 0.19 eV. Of that relaxation, 0.08 eV is the correction for the cell's size, mostly for the ions' polarisation beyond it. The motion and its forces are only those within the cell. By the forces that set off that motion, the phonons' mean energy is 9 meV, and so the Huang–Rhys factor is 127. That makes the band 0.25 eV wide at half its height in the cold, and 0.59 eV at 300 K. The two states' parabolas cross 0.01 eV up, which is the classical barrier to capture without light. Any error in HSE06's gap passes into these energies. This capture is at the level (+1/0), 1.12 eV above the valence-band top and 1.37 eV below the conduction-band bottom. That isn't among the levels above, since the state at a charge of +1 misses being stable by 0.42 eV where it comes nearest. In that state, with one unpaired electron and 44% of the atoms' spin on three Zn, its 4 nearest Zn (at first 2.47 Å away) move by 0.1 to 0.5 Å outwards. Stiff modes rule the phonons' mean energy, so the Huang–Rhys factor is a lower bound. By these energies so much of what the capture frees goes to phonons that it would hardly give light, so its peak and width are only for information. In our tests in GaN, this method's emission peaks were 0.15 to 0.9 eV too low.", "No run was made at a negative charge, since the search stops where PBEsol shows no level of the defect's own for more electrons, so such a state isn't ruled out.", "The levels on the other site are only for information, and are from r²SCAN's energies in the first supercell, counted from HSE06's valence-band top. On Se1 it costs 0.26 eV more in mid-gap, and has (+2/0) at 1.32 eV.", "A separate search, for the crystal's doping limits, found this defect lower in the first supercell, with a formation energy at the valence-band top of 4.57 eV at a charge of −1, though perhaps on another site. So a stable charge or a level may be missing or wrong here.", "With the Fermi level less than 0.38 eV above the valence-band top its energy is below zero, so it would form until it had pushed the Fermi level back."]}, "run_times": {"this_property": ["Our DFT code, r²SCAN single point (16 atoms, 3×3×3 k-mesh): 11 s on 4 vCPUs (AMD EPYC).", "Our DFT code, HSE06 single point with band energies (16 atoms, 3×3×3 k-mesh, bands at 1 k-point): 47 s on 16 vCPUs (AMD EPYC).", "Our DFT code, r²SCAN single point with band energies (16 atoms, 4×4×4 k-mesh, bands at 4 k-points): 15 s on 4 vCPUs (AMD EPYC).", "Our DFT code, r²SCAN DFPT Γ-point phonons, permittivity and Born charges with their ground state (16 atoms, 4×4×4 k-mesh, further k-points of its own for the field's response): 81 s on 16 vCPUs (AMD EPYC).", "pydefect, finite-size charge corrections, 15 runs: 2 s each on 4 vCPUs, summing to 30 s.", "Its runs, timed or not, include those on the perfect crystal, and any on an element, but not those behind its hull of competing phases."]}}